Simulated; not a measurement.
{"formula": "ZnCrTiS4", "space_group": "Imma", "property": "band gap and magnetic moments under pressure", "method": {"name": "r²SCAN, from cells of slightly less and more volume with the shape and atoms relaxed, at 0 K", "program": "dft", "known_error": "In our tests of r²SCAN on nine mostly stiff crystals without moments, the gap's dE/d ln V was on average 1.0 eV from the measured one and its dE/dP 7 meV per GPa, though a soft crystal's error per GPa can be many times that, and those tests say nothing of a magnet's slopes."}, "notes": ["The remaining notes are on the crystal's structure and ground state.", "r²SCAN can choose the wrong magnetic order, or give one to a crystal that really has none."], "caution": "The crystal's structure or ground state is in some doubt; see the notes after the results.", "values": {"gap_slope_with_pressure_meV_per_GPa": null, "gap_slope_with_log_volume_eV": null, "least_direct_gap_slope_with_log_volume_eV": null, "log_moment_slope_with_log_volume": 0.58, "hydrostatic_bulk_modulus_GPa": 90.2}, "structure": {"cell": {"a": 7.081, "b": 7.216, "c": 10.08}, "sites": [["Zn", "4e", 0, 0.25, 0.6279], ["Cr", "4a", 0, 0, 0], ["Ti", "4c", 0.25, 0.25, 0.25], ["S", "8h", 0, 0.012, 0.2405], ["S", "8i", 0.2301, 0.25, 0.0049]], "relaxed_in": "r²SCAN", "starting_structure": "a calculated one from the Alexandria database"}, "ground_state": {"method": "r²SCAN", "program": "dft", "energy_above_hull_meV_per_atom": 35, "band_gap_eV": 0.06, "magnetic_order": "antiferromagnetic", "kind_of_order_is_decided_in_this_method": false}, "notes_on_the_results": {"notes": ["With 1% less and more volume (steps of 0.01 in ln V), and the shape and atoms relaxed, in the same magnetic order, the pressure changes by +0.92 and −0.88 GPa, which is a bulk modulus of 90.2 GPa. Each 1% of volume changes a by 0.36%, b by 0.29% and c by 0.35%.", "The r²SCAN gap falls under 0.05 eV, which counts as none, when squeezed, so no slope is given. From the squeezed cell to the stretched one, the conduction bands begin 0.040, 0.056 and 0.073 eV above the top of the valence bands.", "The integral of the spin density's size, which is 0.63 μB per atom, changes by −0.59% when squeezed and by +0.57% when stretched, so d ln m/d ln V is 0.58.", "The remaining notes are on the crystal's structure and ground state.", "The magnetic order is undecided, since the lowest states are too close to rank with confidence.", "In its magnetic order, a distortion strains the crystal by up to 0.3% and shifts atoms by up to 0.04 Å, which is averaged out in the structure that is given.", "Calculated moments can open a gap as narrow as this crystal's in one that is really a metal, as r²SCAN's do in TaSe₂, though a real gap may also be wider."]}, "run_times": {"this_property": ["r²SCAN relaxation in a fixed cell, 7 runs (28 atoms, 192 k-points, spin-polarised): from 86 s (1 step) to 3.2 min (4 steps) on 16 vCPUs (AMD EPYC), summing to 18 min.", "r²SCAN single point with band energies, 3 runs (28 atoms, 192 k-points, bands at 152 k-points, spin-polarised): 2.8 to 3.0 min each on 16 vCPUs (AMD EPYC), summing to 8.7 min.", "Together these used 7.1 vCPU-hours."]}}